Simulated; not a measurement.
{"formula": "Cs3Li2NpBr9", "space_group": "P-3m1", "property": "effective masses", "method": {"name": "r²SCAN+rVV10 without spin–orbit coupling or phonons, as the bare bands' conductivity masses, averaged over each edge's carriers at 300 K", "program": "The DFT code and BoltzTraP2 26.3.1", "known_error": "We have no test on magnets or on bands as narrow as its electrons', whose masses depend strongly on the functional, and whose real carriers often hop as small polarons."}, "notes": ["A carrier's mass is the harmonic mean over directions.", "The distance to the next band is the least at one k-point, among the states within 0.1 eV of the edge.", "The masses are averaged over magnetic domains.", "The moments are held in their order, which a real crystal may have lost at 300 K. Another order, even of nearly the same energy, can halve or double a heavy mass.", "Values are capped at 50 mₑ. A heavier mass is only rough, and the interpolation's noise can make it far too light.", "In reality an actinide's 5f bands are much changed by spin–orbit coupling and by correlation, which are left out, so the figures for any edge that is made of them are only a rough guide.", "The remaining notes are on the crystal's structure and ground state.", "A partly filled 5f shell has several states in r²SCAN, and a calculation can end in one that is up to 0.1 eV per atom above the lowest, with another gap and another ranking of the magnetic orders.", "The ground state's moments on neptunium are the spins alone, without the orbital moments that spin–orbit coupling brings. The real moments on neptunium, and their order, may be quite different, or they may vanish.", "r²SCAN puts the filled 5f levels of neptunium too high and the empty ones too low, so the real gap may be much wider than r²SCAN's, as it was by 1.5 to 2 eV in our tests of three dioxides.", "r²SCAN+rVV10 can choose the wrong magnetic order, or give one to a crystal that really has none."], "caution": "Some of these results are doubtful; see the notes after them.", "structure": {"cell": {"a": 7.749, "c": 9.589}, "sites": [["Cs", "1a", 0, 0, 0], ["Cs", "2d", "1/3", "2/3", 0.3077], ["Li", "2d", "1/3", "2/3", 0.8903], ["Np", "1b", 0, 0, 0.5], ["Br", "3e", 0.5, 0, 0], ["Br", "6i", 0.1684, 0.8316, 0.6641]], "relaxed_in": "r²SCAN+rVV10", "starting_structure": "a calculated one from the Alexandria database"}, "values": {"electron_mass_mₑ": 9.1, "electron_masses_by_direction_mₑ": {"in the ab plane": 6.2, "along c": "over 50"}, "electron_density_of_states_mass_mₑ": 8.7, "effective_density_of_conduction_states_at_300_K_per_cm3": 6.5e+20, "distance_to_the_next_conduction_band_of_its_spin_eV": 0.0, "hole_mass_mₑ": 2.6, "hole_masses_by_direction_mₑ": {"in the ab plane": 1.8, "along c": "over 50"}, "hole_density_of_states_mass_mₑ": 5.5, "effective_density_of_valence_states_at_300_K_per_cm3": 3.2e+20, "distance_to_the_next_valence_band_of_its_spin_eV": 0.0}, "ground_state": {"method": "r²SCAN+rVV10", "program": "dft", "energy_above_hull_meV_per_atom": 17, "magnetic_order": "antiferromagnetic", "kind_of_order_is_decided_in_this_method": false}, "notes_on_the_results": {"notes": ["Electrons: 6.16 mₑ in the ab plane and 160 along c, with a harmonic mean of 9.06. Their density-of-states mass, with all bands and valleys, is 8.75 mₑ. At the edge's own wavevector, the next band of its spin lies 0.09 eV higher. Among the states within 0.1 eV of the edge, that vertical distance falls to zero.", "Holes: 1.76 mₑ in the ab plane and 67 along c, with a harmonic mean of 2.61. Their density-of-states mass, with all bands and valleys, is 5.47 mₑ. At the edge's own wavevector, the next band of its spin lies 0.04 eV lower. Among the states within 0.1 eV of the edge, that vertical distance falls to zero.", "The gap of these bands, 1.41 eV, is well under HSE06's, 2.39, so their edges may be other states than the real ones, or have other shapes.", "The magnetic cell is twice as large as the crystal's primitive cell. That folds the bands, so the next band can be the same one, brought from another wavevector.", "The remaining notes are on the crystal's structure and ground state.", "The magnetic order is undecided, since the lowest states are too close to rank with confidence."]}, "run_times": {"this_property": ["r²SCAN+rVV10 single point with band energies, 7 runs (30 atoms, 45 k-points, spin-polarised): from 2.3 min (bands at 2 k-points) to 13 min (bands at 158 k-points) on 16 vCPUs, summing to 58 min.", "BoltzTraP2, band interpolation and Boltzmann transport (30 atoms, 26 bands, 524 irreducible k-points): 17 s on 4 vCPUs (AMD EPYC).", "Together these used 15 vCPU-hours."]}}